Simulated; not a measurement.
{"step": "Sc(N(CH3)2)* → Sc* + N(CH3)2*", "face": "ScSi(010)", "about": "Part of a network of reactions for the thermal atomic layer deposition of ScSi on itself. The slab was cut from the crystal at rev-vdW-DF2's lattice (a = 3.975, b = 9.870, c = 3.658 Å), and is 7.6 Å thick, with its lowest 50% of atoms held and Sc and Si outermost. In rev-vdW-DF2 it had the lowest surface energy of 26 endings of 9 low-index faces that aren't polar, each in its smallest cell, at chemical potentials midway between those of the film's equilibria with its two neighbouring solids. In rev-vdW-DF2's tests of this slab with Cl, CO and an adatom, a finer k-mesh than the energies' moved an energy of adsorption by up to 0.01 eV (0.6%), a wider cell (where the site was the same) by 0.007 eV (0.3%), and more held layers by 0.02 eV (1.1%), where the percentages are of those energies' mean size. Its low work function can bring the program's warning of density in the vacuum, but 7.5 Å more vacuum moved the energies of HN(CH₃)₂, CH₃ and Br by at most 0.001 eV (0.1% of their binding).", "method": "Plane-wave PAW DFT in our DFT code. rev-vdW-DF2 made the structures and vibrations, from starts that learned potentials proposed, and r²SCAN+rVV10, optB88-vdW and RPBE are single points on those structures. optB88-vdW is close kin to rev-vdW-DF2, so their agreement shows little, and RPBE has no dispersion, so it binds large fragments too weakly. A star marks what is adsorbed. Each fragment is alone in its cell on a clean face, where a film that grows is crowded and rough. Energies are electronic, with no zero-point energy unless they say so. The slab is Sc32Si32, with its lowest 32 atoms held, in a cell of 1.16 nm² by 25 Å, with a dipole correction. Its k-mesh is 2×2 shifted for structures and 3×3 for energies, which are extrapolated from a Gaussian smearing of 0.2 eV. Each energy had a search for lower electronic states. rev-vdW-DF2's also tested for a magnet, and the other methods have spin only where it found one. Wavenumbers are with the slab held still, so by the reduced mass the stretch of a bond to one of its atoms is too low, by up to about half where that atom is much the lighter. Reactants and products are each at their lowest found, and apart, from runs that aren't among those timed here. Atoms count as bonded within 1.22 times the sum of their covalent radii plus 0.1 Å, and hollows of different stacking aren't told apart.", "search": "The learned potential PET-MAD began 18 scans and 40 guesses with the bonds half made, and refined the lowest, which it also tried at 24 other places. Another learned potential climbed from 32 copies of the lowest tops. DFT tried 3 of the lowest paths, and a lower one may exist. Moves between sites and conformers are taken to be faster than the step. One calculator jumped between all these structures, which is the likely cause of any warning on its trajectory's energy.", "known_errors": ["Against 15 barriers of small molecules on Ru, Rh, Ir and NiAl, derived from measurements (three are those of functionals that match molecular beams, one of them RPBE), the mean absolute error was 0.41 eV (46% of the mean size) in rev-vdW-DF2, 0.50 (55%) in r²SCAN+rVV10, 0.35 (39%) in optB88-vdW and 0.16 (18%) in RPBE. On average rev-vdW-DF2 put the 7 from the gas 0.56 eV (77%) too low, the 5 splittings on the surface 0.29 eV (31%) too low and the 3 recombinations 0.28 eV (22%) too high. In rev-vdW-DF2, 29 differences between them of over 0.2 eV (0.87 on average) were 58% off, and 86% had the right sign. So rev-vdW-DF2 missed our pass mark (0.2 eV and 25%, with differences under 50% off and 85% right in sign). RPBE met it. Trends between faces are barely tested. No measured case had a halogen, a precursor or a large ligand, or was on Mo or a silicide.", "In all 26 whole reactions that were checked against tabulated enthalpies (of metal halides, carbonyls and RuO₄), all four methods put the way from the gaseous precursor to the film too far uphill, by a mean 1.6 to 1.9 eV a molecule (47% to 57% of the mean size). Their spread doesn't show this error, and how it's shared among the steps is unknown.", "A random 162 steps were searched again on PET-MAD alone, about three times as hard and from another seed. In rev-vdW-DF2 its top was over 0.1 eV lower (about 14% of a typical barrier) in 24, and that much higher in 11. Only 10 of the lower ones were converged saddles that lead to the products, and those were at most 0.5 eV lower.", "As a test of the program alone, VASP made r²SCAN+rVV10 single points on the same structures for 1099 steps of smaller fragments without spin. Its barriers differed from our DFT code's by a mean 0.004 eV (0.6% of their mean size), and by at most 0.03."], "outcome": "On the lowest proposed path DFT couldn't converge this step's saddle, so the barrier is only an estimate, which may be too high or too low. The top is no stationary point: DFT relaxed it with its reacting coordinates held where PET-MAD's path was highest, and with springs on any other bond within the adsorbate that was about to part. ", "reaction_energy_eV": {"rev-vdW-DF2": 0.86, "r²SCAN+rVV10": 1.01, "optB88-vdW": 0.84, "RPBE": 0.81, "range": "0.20 eV, 23% of their mean size (0.17 eV without RPBE)", "signs": "agree"}, "in_rev-vdW-DF2": {"apart": {"Sc(N(CH3)2)*": "Sc to 4 Sc and 1 Si; N to 1 Sc", "Sc*": "Sc to 4 Sc and 1 Si", "N(CH3)2*": "N to 2 Sc"}, "at_the_top": {"bonds_to_the_slab_Å": {"Sc1–Si(s)": [2.56], "Sc1–Sc(s)": [3.3, 3.31, 3.33, 3.33], "C2–Sc(s)": [2.63], "N6–Sc(s)": [2.13]}, "own_bonds_Å": {"C2–N6": 1.43, "N6–C7": 1.46}, "bader_charge_e": -0.47, "bader_charges_e": {"Sc1": 0.27, "C2": 0.29, "N6": -1.17, "C7": 0.3}, "work_function_eV": {"clean": 2.93, "with_it": 2.96}, "d_band_centre_of_the_bonded_atoms_when_clean_eV": 1.38, "moment_of_the_cell_μB": 0.49, "largest_move_of_a_slab_atom_Å": 0.29, "wavenumbers_cm-1": "46 66 85 92 114 157 201 250 255 301 307 454 905 1037 1053 1097 1130 1202 1354 1390 1403 1417 1440 1465 2553 2808 2834 2864 2873 2892", "structure_Å": "Sc1 0.00 0.00 2.07; C2 -1.85 -4.26 2.57; H3 -2.75 -3.84 2.07; H4 -1.96 -4.05 3.65; H5 -1.91 -5.40 2.53; N6 -0.65 -3.74 1.99; C7 0.51 -4.21 2.74; H8 0.46 -3.88 3.80; H9 1.44 -3.80 2.32; H10 0.60 -5.32 2.73; Si(s) 0.03 -0.05 -0.49; Sc(s) 0.14 -2.79 0.25; Sc(s) -0.17 2.62 0.07; Sc(s) -2.63 0.04 0.05; Sc(s) 2.67 -0.02 0.09; Sc(s) -2.10 -5.26 0.15"}}, "run_times": ["a search for a fragment's poses with the learned potential PET-MAD (74 atoms): 372 s on 16 vCPUs (Intel Xeon).", "a search for a step's saddles with the learned potential PET-MAD (74 atoms): 611 s on 16 vCPUs (Intel Xeon).", "rev-vdW-DF2 search for a saddle and its ends in our DFT code, with the learned potential PET-MAD choosing the steps, 2 runs (74 atoms): 775 to 4,545 s each on 16 vCPUs (AMD EPYC, Intel Xeon).", "rev-vdW-DF2 relaxation of a slab in our DFT code (64 atoms): 66 s on 16 vCPUs (Intel Xeon).", "rev-vdW-DF2 single point on a slab in our DFT code, with a search for lower electronic states, 3 runs (64 to 74 atoms): 26 to 904 s each on 16 vCPUs (AMD EPYC, Intel Xeon).", "r²SCAN+rVV10 single point on a slab in our DFT code, with a search for lower electronic states, 2 runs (64 to 74 atoms): 99 to 648 s each on 16 vCPUs (AMD EPYC).", "optB88-vdW single point on a slab in our DFT code, with a search for lower electronic states, 2 runs (64 to 74 atoms): 34 to 903 s each on 16 vCPUs (AMD EPYC, Intel Xeon).", "RPBE single point on a slab in our DFT code, with a search for lower electronic states, 2 runs (64 to 74 atoms): 48 to 316 s each on 16 vCPUs (AMD EPYC, Intel Xeon).", "searches for saddles and their ends with a learned potential, and not DFT (74 atoms): 16 s on one shared H100.", "rev-vdW-DF2 force constants of an adsorbate by finite differences in our DFT code, 2 runs (74 atoms): 994 to 1,244 s each on 16 vCPUs (AMD EPYC, Intel Xeon)."]}